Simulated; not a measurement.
{"formula": "Co2Ti3W(PO4)6", "space_group": "R3", "property": "relaxed structure and formation energy", "method": {"name": "r²SCAN+U (U = 2.3 eV on Co, 1.4 eV on Ti and 3 eV on W)", "program": "dft", "known_error": "On oxides and halides with a U in our tests, it missed measured formation enthalpies by 0.03 eV per atom and volumes by 1% on average. Its competing phases and elements may have used any of our builds. Put on one zero, their energies agreed within 0.13 meV per atom in nine of ten, but about one magnetic run in fifty ended in another state."}, "notes": ["A learned potential took the relaxation's first steps, and DFT finished it. No distortion of lower symmetry was looked for, except any that an order of spins or orbitals brings, so the crystal may be unstable against one.", "The values with spin–orbit coupling rest on a further run, with no atom moved and the spins started along c. All the others leave it out.", "The hull is built from a list of measured and predicted phases of these elements, in the same method. Most of those were relaxed by a learned potential and then loosely by DFT, which in a few left the potential's cell as it was.", "The energies of the metals with a U, and of O₂, F₂ and Cl₂, each have a shift that is fitted to measured formation enthalpies.", "A label such as Co1 counts that element's sites, in the structure's order.", "The formation energy is relative to Co's fitted energy, Ti's fitted energy, W's fitted energy, black P (measured enthalpies usually start from red P or else from white P, which lies higher) and O₂'s fitted energy.", "The formation energy isn't corrected for spin–orbit coupling.", "The gap in r²SCAN+U may be too narrow, but a U on Mo or W can also open a gap in a crystal that is really a metal.", "The magnetic orders were compared without spin–orbit coupling, which is strong on W, and can change which is lowest.", "r²SCAN+U can choose the wrong magnetic order, or give one to a crystal that really has none."], "caution": "Some of these results are doubtful; see the notes after them.", "structure": {"cell": {"a": 8.657, "c": 20.544}, "sites": [["Co", "3a", 0, 0, -0.0015], ["Co", "3a", 0, 0, 0.4948], ["Ti", "3a", 0, 0, 0.1358], ["Ti", "3a", 0, 0, 0.3493], ["Ti", "3a", 0, 0, 0.6419], ["W", "3a", 0, 0, 0.8594], ["P", "9b", 0.0086, 0.2973, 0.2446], ["P", "9b", 0.0391, 0.6711, 0.4135], ["O", "9b", 0.0275, 0.198, 0.3033], ["O", "9b", 0.0094, 0.8338, 0.4164], ["O", "9b", 0.021, 0.1964, 0.9257], ["O", "9b", 0.1308, 0.6752, 0.476], ["O", "9b", 0.1329, 0.4652, 0.849], ["O", "9b", 0.1541, 0.6803, 0.3545], ["O", "9b", 0.1641, 0.6875, 0.7365], ["O", "9b", 0.173, 0.4877, 0.2393]], "relaxed_in": "r²SCAN+U (U = 2.3 eV on Co, 1.4 eV on Ti and 3 eV on W)", "before_relaxation": {"source": "a calculated one from the Materials Project", "space_group": "R3", "cell": {"a": 8.709, "c": 21.1}, "sites": [["Co", "3a", 0, 0, 0], ["Co", "3a", 0, 0, 0.4946], ["Ti", "3a", 0, 0, 0.1378], ["Ti", "3a", 0, 0, 0.3512], ["Ti", "3a", 0, 0, 0.6389], ["W", "3a", 0, 0, 0.8558], ["P", "9b", 0.0055, 0.293, 0.2457], ["P", "9b", 0.0383, 0.6679, 0.4108], ["O", "9b", 0.0152, 0.1921, 0.3039], ["O", "9b", 0.015, 0.834, 0.4135], ["O", "9b", 0.0219, 0.1953, 0.9231], ["O", "9b", 0.1285, 0.6688, 0.4719], ["O", "9b", 0.1441, 0.4763, 0.8518], ["O", "9b", 0.1461, 0.6701, 0.3517], ["O", "9b", 0.1668, 0.684, 0.7378], ["O", "9b", 0.1741, 0.4797, 0.2393]]}}, "values": {"formation_energy_eV_per_atom": -2.529, "energy_above_hull_meV_per_atom": 25, "band_gap_eV": 0.97, "gap_is_direct": true, "least_direct_gap_eV": 0.97, "density_g_per_cm3": 3.79, "volume_Å3_per_atom": 12.34, "magnetic_order": "ferrimagnetic", "kind_of_order_is_decided_in_this_method": false, "net_moment_μB_per_formula_unit": 2.0, "band_gap_with_spin_orbit_eV": 0.97, "dimensions_of_bonding": 3, "is_polar": true, "nearest_neighbours_Å": {"P–O": 1.5, "Ti–O": 1.86, "W–O": 2.07, "Co–O": 2.14}, "neighbours": {"Co1 and Co2": "6 O at 2.14 to 2.20 Å", "Ti1": "6 O (3 at 1.98 and 3 at 2.07 Å) [TiO₆ octahedron, angles 82 to 99°]", "Ti2 and Ti3": "6 O at 1.86 to 2.05 Å [TiO₆ octahedron, angles 77 to 97°]", "W": "6 O (3 at 2.07 and 3 at 2.12 Å) [WO₆ octahedron, angles 83 to 97°]", "P1 and P2": "4 O at 1.50 to 1.55 Å", "O1, O5 and O6": "1 P at 1.51 to 1.55 Å and 1 Ti at 1.86 to 1.98 Å (P–O–Ti 151 to 158°)", "O2, O7 and O8": "1 P at 1.54 to 1.55 Å, 1 Ti at 2.02 to 2.07 Å and 1 Co at 2.14 to 2.19 Å", "O3": "1 P at 1.54 Å, 1 W at 2.12 Å and 1 Co at 2.20 Å", "O4": "1 P at 1.50 Å and 1 W at 2.07 Å (P–O–W 151°)"}, "shortest_distances_of_other_pairs_Å": {"Co–Ti": 2.82, "Co–W": 2.86}, "lowest_mixture_of_other_formulas": [{"formula": "CoTi4(PO4)6", "space_group": "R-3", "share_of_atoms": 0.486, "formation_energy_eV_per_atom": -2.745, "structure_is_from": "the Materials Project"}, {"formula": "TiP2O7", "space_group": "P2_1/c", "share_of_atoms": 0.278, "formation_energy_eV_per_atom": -2.761, "structure_is_by_analogy": true}, {"formula": "WO(PO4)", "space_group": "P2_12_12_1", "share_of_atoms": 0.194, "formation_energy_eV_per_atom": -2.329, "structure_is_from": "the Materials Project"}, {"formula": "Co", "share_of_atoms": 0.042}], "energy_above_that_mixture_meV_per_atom": 25}, "notes_on_the_results": {"notes": ["Through its 6 O, Co1 shares faces with 1 Ti and 1 W, and corners with 6 P. Through its 6 O, Co2 shares faces with 2 Ti, and corners with 6 P. Through its 6 O, each Ti shares a face with 1 Co, and corners with 6 P. Through its 6 O, W shares a face with 1 Co, and corners with 6 P. Through its 4 O, each P shares corners with 2 Co, 3 Ti and 1 W.", "No other structure of this formula was found to lie lower.", "The lowest calculated mixture of competing phases rests on the fitted energy of Co, with which that metal's compounds are usually off by 0.1 eV for each of its atoms, and seldom by over 0.3. Alloys and other metal-rich compounds of Co are left out in r²SCAN+U, and one of them might lower the mixture.", "The magnetic order is undecided, since the lowest states are too close to rank with confidence.", "Occupations of the d shells' natural orbitals, out of 1 for each spin, with U = 2.3 eV on Co and 1.4 eV on Ti and 3 eV on W: Co1, majority 1.00 × 3, 0.99 × 2 and minority 1.00 × 2, 0.17, 0.07 × 2; Co2, majority 1.00 × 4, 0.99 and minority 1.00, 0.99, 0.09 × 2, 0.02; Ti1, majority 0.89, 0.21 × 2, 0.11 × 2 and minority 0.20 × 2, 0.10 × 2, 0.07; Ti2, majority 0.27 × 2, 0.18, 0.17 × 2 and minority 0.27 × 2, 0.17 × 2, 0.14. Other sites are left out.", "The electrons with a U may settle in several states, and this is the lowest that a search found in this cell. The orbitals with a U have less symmetry than the starting structure, and the atoms were free to follow.", "The band gap is direct, at the zone-boundary point k = (0, 0, 1.5). Both edges of the gap belong to the minority spin. Here k is in the reciprocal axes of the conventional cell."]}, "run_times": {"relaxation_and_ground_state": ["The learned potential PET-OMat, first guess at the structure, which DFT may not use (36 atoms): 14 s on 4 vCPUs (Intel Xeon).", "r²SCAN+U single point, 3 runs (36 atoms, 3×3×3 k-mesh, spin-polarised): 58 s to 6.4 min each on 16 vCPUs (AMD EPYC), summing to 9.7 min.", "r²SCAN+U search for the lowest filling of the orbitals, 3 runs (36 atoms, spin-polarised, light settings): from 77 s to 25 min (both of those: 8 k-points) on 4 vCPUs (AMD EPYC), summing to 38 min.", "r²SCAN+U single point, 29 runs: from 19 s (36 atoms, 3×3×3 k-mesh, light settings) to 6.3 min (72 atoms, 72 k-points, spin-polarised) on 16 vCPUs (AMD EPYC), summing to 38 min.", "r²SCAN+U relaxation, 13 runs: from 44 s (36 atoms, 48 k-points, 2 steps) to 7.8 min (36 atoms, 48 k-points, spin-polarised, 10 steps) on 16 vCPUs (AMD EPYC), summing to 43 min.", "r²SCAN+U single point with band energies, 3 runs (36 atoms, spin-polarised): from 42 s (3×3×3 k-mesh, bands at 19 k-points) to 5.2 min (144 k-points, bands at 231 k-points) on 16 vCPUs (AMD EPYC), summing to 8.1 min.", "r²SCAN+U+SOC single point with band energies (36 atoms, 3×3×3 k-mesh, bands at 19 k-points): 2.0 min on 16 vCPUs (AMD EPYC).", "Together these used 29 vCPU-hours."]}}